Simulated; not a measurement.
{"formula": "InSiTe3", "space_group": "C2/m", "property": "point defect", "of": {"defect": "I on Te's site", "site": ["Te", "4i", 0.2461, 0, 0.2591]}, "method": {"name": "DD-RSH-CAM supercell at one k-point, with the atoms held where r²SCAN+rVV10 left them after a search in PBEsol, and corrected for its size", "program": "VASP 6.6.1, with our DFT code for the band gap and the permittivities, and pydefect 0.10.1 for the correction", "known_error": "Seventeen donors' levels were 0.19 eV from measured ones on average, but the six deeper than 0.1 eV were 0.4 off and the worst 1.7."}, "notes": ["Charges from +1 to −1 were calculated, in a supercell of 50 atoms whose images lie 11.9 Å apart. There, at one mean-value k-point, away from Γ, VASP relaxed eleven defect structures with PBEsol, and then, with r²SCAN+rVV10, the best at each charge that the defect held. A relaxation stops, often at its first step in the second functional, once it is predicted to gain under 4 meV more in the first or 8 meV in the second, and that gain is counted. One that runs out of steps may have up to 50 meV left. The size correction (after Kumagai and Oba) uses a static permittivity of 8 to 20 by axis. Of two sites it is on the one that is lowest at a charge of +1, by 0.00 eV in PBEsol. Its other charges were started only there, and on another site its levels may differ.", "Only the nearest neighbours are listed, so longer bonds may be left out.", "A shallow level's depth isn't the hybrid's own, since the model takes its mass and permittivity from the study in r²SCAN.", "The remaining notes are on the crystal's structure and ground state.", "Without spin–orbit coupling, a narrow gap in r²SCAN+rVV10 of a compound of Sb, Te, Hg or Tl can be too wide as well as too narrow.", "With spin–orbit coupling a gap in r²SCAN+rVV10 is usually too narrow, so it needn't be nearer the real one than the gap without."], "caution": "Some of these results are doubtful; see the notes after them.", "values": {"host_band_gap_eV": 1.21, "stable_charges": [1, 0], "further_charges_may_be_stable": true, "transition_levels": [{"charges": "+1/0", "above_valence_band_eV": 1.19, "below_conduction_band_eV": 0.03, "kind": "shallow donor"}]}, "structure": {"cell": {"a": 7.067, "b": 12.245, "c": 7.675, "beta": 107.58}, "sites": [["In", "4g", 0, 0.1669, 0], ["Si", "4i", 0.4477, 0, 0.8418], ["Te", "4i", 0.2461, 0, 0.2591], ["Te", "8j", 0.2449, 0.1696, 0.7413]], "relaxed_in": "r²SCAN+rVV10", "starting_structure": "a calculated one from the Alexandria database"}, "ground_state": {"method": "r²SCAN+rVV10", "program": "our DFT code", "energy_above_hull_meV_per_atom": 0, "magnetic_order": "none"}, "notes_on_the_results": {"notes": ["VASP then ran DD-RSH-CAM on two of the defect's structures and on the perfect cell, with the atoms held. Those are the states that were stable in r²SCAN or might become so, and the hybrid hasn't tested any other charge. The valence-band top is the perfect cell's highest level, moved by r²SCAN's step from its k-point to the true top, and the gap of 1.2 eV is DD-RSH-CAM's by our DFT code. These values leave out spin–orbit coupling, which narrows the ground state's gap by 0.14 eV. DD-RSH-CAM's share of exact exchange falls from 100% at short range to 10% at long range, which is the inverse of the crystal's electronic permittivity, and is half way between at 0.4 Å.", "As the Fermi level rises through the gap, the defect's charge goes from +1 to 0. (+1/0) is shallow: no deeper state of its electron was found, and a hydrogen-like model with a calculated band mass of 0.45 free-electron masses binds it by roughly 0.029 eV. No negative state was found to be stable in the gap.", "Counting from the valence-band top, the study from r²SCAN+rVV10's energies, in HSE06's gap of 1.1 eV, has (+1/0) shallow, about 0.029 eV from the conduction-band bottom by a hydrogen-like model.", "At a charge of +1, it has 1 Si at 2.51 Å, where Te had 1 Si at 2.51 Å and 2 In at 3.01 Å (of which 2 In are now 3.47 Å away).", "In DD-RSH-CAM some of the charge is in a band at a charge of 0, so that state is left out.", "At a charge of −1 the extra electrons spread widely from each of the search's usual starting structures that settled in PBEsol, whose conduction band lies too low. So four distorted starting structures were relaxed again at a k-point where that band lies 0.24 eV higher. None gave a settled structure with those electrons localised in the gap. A DX centre isn't ruled out.", "These further numbers aren't settled. A state at a charge of 0 isn't counted, since some of the charge is in a band. If it is counted, then by DD-RSH-CAM's own states, at +1 and 0, (+1/0) lies 0.07 eV below the conduction-band bottom. The energy of so spread an electron depends on the cell. At its one k-point, the perfect crystal's lowest empty level lies 0.18 eV above the conduction-band bottom, and the electron gains up to 0.15 eV by exchange with itself."]}, "run_times": {"this_property": ["Our DFT code, r²SCAN DFPT permittivity and Born charges with their ground state (10 atoms, 80 k-points, 7×7×7 k-mesh for the density and further k-points of its own for the field's response): 2.8 min on 16 vCPUs (AMD EPYC).", "Our DFT code, RPA@r²SCAN dielectric matrix at one q-point with its ground state (10 atoms, 3 k-points, 1,321 empty bands, 150 eV screening cutoff): 30 s on 16 vCPUs (AMD EPYC).", "Our DFT code, DD-RSH-CAM single point (10 atoms, 48 k-points): 76 s on 16 vCPUs (AMD EPYC).", "Our DFT code, DD-RSH-CAM's screened stand-in single point with band energies (10 atoms, 48 k-points, bands at 5 k-points): 3.7 min on 16 vCPUs (AMD EPYC).", "Our DFT code, r²SCAN single point, 2 runs (10 atoms): 6 s (30 k-points) and 16 s (135 k-points) on 4 vCPUs (AMD EPYC).", "Our DFT code, r²SCAN single point with band energies (10 atoms, 80 k-points, bands at 131 k-points): 10 s on 16 vCPUs (AMD EPYC).", "Our DFT code, r²SCAN single point with band energies, 2 runs (10 atoms, 80 k-points): 12 s (bands at 35 k-points) and 12 s (bands at 30 k-points) on 4 vCPUs (AMD EPYC).", "Our DFT code, HSE06 single point with band energies (10 atoms, 48 k-points, bands at 5 k-points): 2.3 min on 16 vCPUs (AMD EPYC).", "Our DFT code, r²SCAN single point with band energies (10 atoms, 4×4×4 k-mesh, bands at 4 k-points): 12 s on 4 vCPUs (AMD EPYC).", "Our DFT code, r²SCAN DFPT Γ-point phonons, permittivity and Born charges with their ground state (10 atoms, 80 k-points, 7×7×7 k-mesh for the density and further k-points of its own for the field's response): 2.3 min on 16 vCPUs (AMD EPYC).", "pydefect, finite-size charge corrections, 11 runs: 2 to 4 s each on 4 vCPUs (AMD EPYC), summing to 24 s.", "Its runs, timed or not, include those on the perfect crystal, and the semilocal search for the defect's structures."]}}